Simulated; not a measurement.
{"formula": "Ba3Mn2HfO9", "space_group": "P6_3/mmc", "property": "electric field gradients and quadrupole couplings", "method": {"name": "r²SCAN+U (U = 1.7 eV on Mn)", "program": "dft", "known_error": "In our tests on 74 crystals, none a known magnet or with a U, 83 quadrupole couplings lay typically 10% from the measured ones, but small ones can be far off, and in four salts with nearly degenerate d orbitals Fe's Mössbauer splittings were mostly 1.6 to 3 times too large."}, "notes": ["The gradients are for atoms at rest. Vzz is the tensor's principal value of largest size. A coupling is the size of eQVzz/h, for the isotope's tabulated quadrupole moment Q (Stone, IAEA, INDC(NDS)-0833, 2021). A site's number counts its element's sites in the structure's order.", "Spin–orbit coupling is left out, which can move the gradients at and beside Hf. In our tests it moved some heavy elements' by next to nothing, and Bi's in Bi₂Se₃ by over half.", "The gradients are those of the magnetic state, whose order, uneven filling of the orbitals or slight distortion can give a site a gradient or an asymmetry that the structure's symmetry forbids. Where it makes a site's atoms differ, the largest is given. An NQR line leaves out the hyperfine field of that order, which would split it.", "The remaining notes are on the crystal's structure and ground state.", "In our tests on oxides, the gap in r²SCAN with a U missed measured ones by 0.5 eV on average, and was about as often too wide as too narrow.", "r²SCAN+U can choose the wrong magnetic order, or give one to a crystal that really has none."], "values": {"sites": {"Ba1": {"Vzz_1e21_V_per_m2": 1.92, "asymmetry": 0.0, "isotope": "137Ba", "quadrupole_coupling_size_MHz": 11.0, "highest_NQR_line_MHz": 5.49}, "Ba2": {"Vzz_1e21_V_per_m2": 4.84, "asymmetry": 0.0, "isotope": "137Ba", "quadrupole_coupling_size_MHz": 27.6, "highest_NQR_line_MHz": 13.8}, "Mn": {"Vzz_1e21_V_per_m2": -0.69, "asymmetry": 0.0, "Vzz_axis": "along c", "isotope": "55Mn", "quadrupole_coupling_size_MHz": 5.52, "highest_NQR_line_MHz": 1.66}, "Hf": {"Vzz_1e21_V_per_m2": 4.31, "asymmetry": 0.0, "isotope": "177Hf", "quadrupole_coupling_size_MHz": 351, "highest_NQR_line_MHz": 75.2}, "O1": {"Vzz_1e21_V_per_m2": -8.53, "asymmetry": 0.09, "isotope": "17O", "quadrupole_coupling_size_MHz": 5.28, "highest_NQR_line_MHz": 1.58}, "O2": {"Vzz_1e21_V_per_m2": 5.85, "asymmetry": 0.03, "isotope": "17O", "quadrupole_coupling_size_MHz": 3.62, "highest_NQR_line_MHz": 1.09}}}, "structure": {"cell": {"a": 5.73, "c": 14.01}, "sites": [["Ba", "2b", 0, 0, 0.25], ["Ba", "4f", "1/3", "2/3", 0.0947], ["Mn", "4f", "1/3", "2/3", 0.6588], ["Hf", "2a", 0, 0, 0], ["O", "6h", 0.522, 0.044, 0.25], ["O", "12k", 0.172, 0.344, 0.5845]], "relaxed_in": "r²SCAN+U (U = 1.7 eV on Mn)", "starting_structure": "a guess, made by putting other elements into another crystal's structure, and relaxing or resizing it with learned potentials"}, "ground_state": {"method": "r²SCAN+U", "program": "dft", "energy_above_hull_meV_per_atom": 3, "magnetic_order": "antiferromagnetic"}, "notes_on_the_results": {"notes": ["By Löwdin's projections, Mn's d orbitals hold 4.99 electrons, and dxy + dx²−y² − (dxz + dyz)/2 − dz² is 0.00, with z along the axis of Vzz. These counts move charge from anions to cations, so they compare only between sites with like neighbours, and to about 0.03 electron. A positive imbalance makes Vzz more positive, but uneven p orbitals, which aren't counted, often outweigh it."]}, "run_times": {"this_property": ["r²SCAN+U single point with electric field gradients (30 atoms, 147 k-points, spin-polarised): 48 s on 16 vCPUs (AMD EPYC).", "r²SCAN+U single point (30 atoms, 147 k-points, spin-polarised): 48 s on 16 vCPUs (AMD EPYC).", "Together these used 26 vCPU-minutes."]}}